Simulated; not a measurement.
{"formula": "CuIrS2", "space_group": "P2/m", "property": "effective masses", "method": {"name": "r²SCAN without spin–orbit coupling or phonons, as the bare bands' conductivity masses, averaged over each edge's carriers at 300 K", "program": "The DFT code and BoltzTraP2 26.3.1"}, "notes": ["A carrier's mass is the harmonic mean over directions.", "The distance to the next band is the least at one k-point, among the states within 0.1 eV of the edge.", "Spin–orbit coupling on its heavy atoms can change the masses markedly.", "Coordinates of k are in the reciprocal axes of the conventional cell.", "The remaining notes are on the crystal's structure and ground state.", "r²SCAN puts Cu's and Ag's filled d levels too high, so such a compound's gap is typically 0.6 to 1.1 eV too narrow, and can close."], "caution": "Some of these results are doubtful; see the notes after them.", "structure": {"cell": {"a": 6.173, "b": 3.582, "c": 6.281, "beta": 104.88}, "sites": [["Cu", "2m", 0.4442, 0, 0.1964], ["Ir", "1a", 0, 0, 0], ["Ir", "1f", 0, 0.5, 0.5], ["S", "2m", 0.193, 0, 0.7156], ["S", "2n", 0.2054, 0.5, 0.2269]], "relaxed_in": "r²SCAN", "starting_structure": "a calculated one from the Alexandria database"}, "values": {"electron_mass_mₑ": 0.36, "electron_masses_by_direction_mₑ": {"at 9° from [10−1]": 0.28, "along b": 0.41, "at 10° from [101]": 0.44}, "electron_density_of_states_mass_mₑ": 0.65, "effective_density_of_conduction_states_at_300_K_per_cm3": 1.3e+19, "conduction_bottom_at": "zone-boundary point k = (0.5, 0, −0.5)", "distance_to_the_next_conduction_band_eV": 0.55, "hole_mass_mₑ": 1.4, "hole_masses_by_direction_mₑ": {"at 16° from the normal to the bc plane": 1.1, "at 16° from c": 1.4, "along b": 1.9}, "hole_density_of_states_mass_mₑ": 3.8, "effective_density_of_valence_states_at_300_K_per_cm3": 1.9e+20, "valence_top_at": "near k = (0.41, 0.01, 0.3)", "distance_to_the_next_valence_band_eV": 0.48}, "ground_state": {"method": "r²SCAN", "program": "dft", "energy_above_hull_meV_per_atom": 87, "magnetic_order": "none"}, "notes_on_the_results": {"notes": ["HSE06 puts the conduction bottom at zone-boundary point k = (0, 0.5, 0), so the electrons' masses may differ from these.", "The gap of these bands, 0.20 eV, is well under HSE06's with spin–orbit coupling, 1.06, so a light band's mass is probably too light."], "on_the_method": {"known_error": "These bands' gap is far from HSE06's, which our tests don't cover, and a light band's mass can then be off by a factor of two or more."}}, "run_times": {"this_property": ["r²SCAN single point with band energies, 2 runs (8 atoms, 160 k-points): 17 s (bands at 1 k-point) and 25 s (bands at 113 k-points) on 4 vCPUs (Intel Xeon).", "r²SCAN single point with band energies, 4 runs (8 atoms, 160 k-points): from 8 s (bands at 292 k-points) to 10 s (bands at 320 k-points) on 16 vCPUs (Intel Xeon), summing to 36 s.", "BoltzTraP2, band interpolation and Boltzmann transport (8 atoms, 3 bands, 625 irreducible k-points): 11 s on 4 vCPUs (AMD EPYC).", "Together these used 13 vCPU-minutes."]}}